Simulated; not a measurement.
{"formula": "Pu(HF2)F2", "space_group": "Cmcm", "property": "band gap", "method": {"name": "HSE06, without phonons or spin–orbit coupling", "program": "dft", "known_error": "We have no test on such magnets, and in our tests on four magnetic dioxides of actinides HSE06 missed the measured gap by 0.3 eV on average."}, "notes": ["Spin–orbit coupling, which is left out, splits a partly filled f shell, and may change this gap markedly.", "Coordinates of k are in the reciprocal axes of the conventional cell.", "The remaining notes are on the crystal's structure and ground state.", "A partly filled 5f shell has several states in r²SCAN, and a calculation can end in one that is up to 0.1 eV per atom above the lowest, with another gap and another ranking of the magnetic orders.", "r²SCAN puts the filled 5f levels of plutonium too high and the empty ones too low, so the real gap may be much wider than r²SCAN's, as it was by 1.5 to 2 eV in our tests of three dioxides.", "r²SCAN can choose the wrong magnetic order, or give one to a crystal that really has none."], "caution": "The crystal's structure or ground state is in some doubt; see the notes after the results.", "structure": {"cell": {"a": 3.835, "b": 12.62, "c": 6.905}, "sites": [["Pu", "4c", 0, 0.2179, 0.25], ["H", "4c", 0, 0.9483, 0.25], ["F", "4c", 0, 0.0367, 0.25], ["F", "4c", 0, 0.8572, 0.25], ["F", "8f", 0, 0.318, 0.5533]], "relaxed_in": "r²SCAN", "starting_structure": "a calculated one from the Alexandria database"}, "values": {"band_gap_eV": 3.54, "gap_type": "direct", "valence_top_at": "zone-boundary point k = (0.5, 0.5, 0.5)", "conduction_bottom_at": "zone-boundary point k = (0.5, 0.5, 0.5)", "least_direct_gap_eV": 3.54, "band_gap_with_spin_orbit_eV": null}, "ground_state": {"method": "r²SCAN", "program": "dft", "energy_above_hull_meV_per_atom": 54, "band_gap_eV": 0.74, "band_gap_with_spin_orbit_eV": 0.73, "magnetic_order": "antiferromagnetic"}, "notes_on_the_results": {"notes": ["HSE06 with spin–orbit coupling isn't set up here for magnets. The change that the coupling makes in r²SCAN would leave a gap of 3.53 eV, but what it does to this partly filled shell there needn't hold in HSE06.", "The remaining notes are on the crystal's structure and ground state.", "The crystal's relaxation began in space group P2_1/m with 12 atoms in the primitive cell, and ended within 0.03 Å of the higher symmetry of space group Cmcm.", "The ground state's moments on plutonium are the spins alone, without the orbital moments that spin–orbit coupling brings. The real moments on plutonium, and their order, may be quite different, or they may vanish."]}, "run_times": {"this_property": ["HSE06 single point with band energies, 2 runs (12 atoms, 48 k-points, bands at 7 k-points, spin-polarised): 2.9 to 3.5 min each on 16 vCPUs.", "PBEsol+U single point, 2 runs (12 atoms, 20 k-points, spin-polarised): 15 to 19 s each on 4 vCPUs (Intel Xeon).", "PBEsol+U search for the lowest filling of the orbitals (12 atoms, 20 k-points, spin-polarised, light settings): 42 s on 4 vCPUs (Intel Xeon).", "Together these used 1.8 vCPU-hours."]}}